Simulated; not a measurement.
{"formula": "Ba2SrCaO4", "space_group": "P2/m", "property": "effective masses", "method": {"name": "r²SCAN without spin–orbit coupling or phonons, as the bare bands' conductivity masses, averaged over each edge's carriers at 300 K", "program": "The DFT code and BoltzTraP2 26.3.1", "known_error": "In our tests against HSE06 with spin–orbit coupling, r²SCAN's mean masses were 8% off for the electrons of 12 semiconductors and 13% off for the holes of nine, which were mostly too light."}, "notes": ["A carrier's mass is the harmonic mean over directions.", "The distance to the next band is the least at one k-point, among the states within 0.1 eV of the edge.", "Coordinates of k are in the reciprocal axes of the conventional cell.", "The remaining notes are on the crystal's structure and ground state.", "The gap in r²SCAN is typically 20 to 30% too narrow, by our tests."], "structure": {"cell": {"a": 6.422, "b": 3.712, "c": 6.491, "beta": 109.21}, "sites": [["Ba", "1a", 0, 0, 0], ["Ba", "1e", 0.5, 0.5, 0], ["Sr", "1f", 0, 0.5, 0.5], ["Ca", "1g", 0.5, 0, 0.5], ["O", "2m", 0.2499, 0, 0.7283], ["O", "2n", 0.2635, 0.5, 0.2737]], "relaxed_in": "r²SCAN", "starting_structure": "a calculated one from the Alexandria database"}, "values": {"electron_mass_mₑ": 0.57, "electron_masses_by_direction_mₑ": {"at 10° from [10−1]": 0.43, "along b": 0.64, "at 9° from [101]": 0.71}, "electron_density_of_states_mass_mₑ": 0.59, "effective_density_of_conduction_states_at_300_K_per_cm3": 1.1e+19, "conduction_bottom_at": "zone-boundary point k = (0.5, 0.5, −0.5)", "distance_to_the_next_conduction_band_eV": 0.16, "hole_mass_mₑ": 1.9, "hole_masses_by_direction_mₑ": {"along b": 1.7, "at 14° from [101]": 1.7, "at 15° from [10−1]": 2.3}, "hole_density_of_states_mass_mₑ": 2.3, "effective_density_of_valence_states_at_300_K_per_cm3": 8.6e+19, "valence_top_at": "zone-boundary point k = (0.5, 0.5, −0.5)", "distance_to_the_next_valence_band_eV": 0.01}, "ground_state": {"method": "r²SCAN", "program": "dft", "energy_above_hull_meV_per_atom": 72, "magnetic_order": "none"}, "run_times": {"this_property": ["r²SCAN single point with band energies (8 atoms, 54 k-points, bands at 104 k-points): 14 s on 4 vCPUs (AMD EPYC).", "r²SCAN single point with band energies, 4 runs (8 atoms, 54 k-points): from 7 s (bands at 280 k-points) to 8 s (bands at 320 k-points) on 16 vCPUs, summing to 31 s.", "BoltzTraP2, band interpolation and Boltzmann transport (8 atoms, 8 bands, 617 irreducible k-points): 14 s on 4 vCPUs (AMD EPYC).", "Together these used 10 vCPU-minutes."]}}